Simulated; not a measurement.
{"formula": "Pd5Bi", "space_group": "Cmmm", "property": "relaxed structure and formation energy", "method": {"name": "r²SCAN", "program": "dft", "known_error": "On alloys and other crystals with few anions or none in our tests, it missed measured formation enthalpies by 0.05 eV per atom and volumes by 1.5% on average. Its competing phases and elements may have used any of our builds. Put on one zero, their energies agreed within 0.13 meV per atom in nine of ten, but about one magnetic run in fifty ended in another state."}, "notes": ["A learned potential took the relaxation's first steps, and DFT finished it. No distortion of lower symmetry was looked for, except any that an order of spins or orbitals brings, so the crystal may be unstable against one.", "The values with spin–orbit coupling rest on a further run, with no atom moved. All the others leave it out. In our tests on four compounds of Pb, formation energies lay 0.12 eV per atom below measured enthalpies on average without the coupling, and 0.03 below with it.", "The hull is built from a list of measured and predicted phases of these elements, in the same method. Most of those were relaxed by a learned potential and then loosely by DFT, which in a few left the potential's cell as it was.", "In our tests the cohesive energies of 22 transition metals missed by 0.4 eV per atom on average, and a compound carries its elements' errors in proportion.", "Without spin–orbit coupling, which lowers free atoms of Tl, Pb, Bi and Po, the cohesive energy is too high.", "The states at the Fermi level are averaged over about 0.1 eV.", "A label such as Pd1 counts that element's sites, in the structure's order.", "The formation energy is relative to fcc Pd (ferromagnetic in r²SCAN, unlike the real metal; the moments lower that metal by about 10 meV per Pd atom) and rhombohedral Bi."], "structure": {"cell": {"a": 4.156, "b": 11.651, "c": 4.059}, "sites": [["Pd", "2a", 0, 0, 0], ["Pd", "4i", 0, 0.3308, 0], ["Pd", "4j", 0, 0.1692, 0.5], ["Bi", "2c", 0.5, 0, 0.5]], "relaxed_in": "r²SCAN", "before_relaxation": {"source": "a calculated one from the Alexandria database", "space_group": "Cmmm", "cell": {"a": 4.184, "b": 11.804, "c": 4.098}, "sites": [["Pd", "2a", 0, 0, 0], ["Pd", "4i", 0, 0.3305, 0], ["Pd", "4j", 0, 0.1691, 0.5], ["Bi", "2c", 0.5, 0, 0.5]]}}, "values": {"formation_energy_eV_per_atom": -0.18, "energy_above_hull_meV_per_atom": 15, "cohesive_energy_eV_per_atom": 3.98, "band_gap_eV": 0.0, "states_at_fermi_level_per_eV_per_atom": 0.54, "unenhanced_sommerfeld_coefficient_mJ_per_K2_per_mol_of_atoms": 1.27, "density_g_per_cm3": 12.52, "volume_Å3_per_atom": 16.38, "magnetic_order": "none", "formation_energy_with_spin_orbit_eV_per_atom": -0.141, "band_gap_with_spin_orbit_eV": 0.0, "states_at_fermi_level_with_spin_orbit_per_eV_per_atom": 0.58, "dimensions_of_bonding": 3, "is_polar": false, "nearest_neighbours_Å": {"Pd–Pd": 2.77, "Pd–Bi": 2.83}, "neighbours": {"Pd1": "8 Pd (4 at 2.83 and 4 at 2.86 Å) and 4 Bi at 2.90 Å [cuboctahedron]", "Pd2": "10 Pd at 2.77 to 2.90 Å and 2 Bi at 2.83 Å [cuboctahedron]", "Pd3": "10 Pd at 2.77 to 2.90 Å and 2 Bi at 2.86 Å [cuboctahedron]", "Bi": "12 Pd (4 at 2.83, 4 at 2.86 and 4 at 2.90 Å) [cuboctahedron]"}, "lowest_mixture_of_other_formulas": [{"formula": "Pd13Bi2", "space_group": "P-1", "share_of_atoms": 0.5, "formation_energy_eV_per_atom": -0.161, "structure_is_from": "our own calculations"}, {"formula": "Pd4Bi", "space_group": "I4/m", "share_of_atoms": 0.5, "formation_energy_eV_per_atom": -0.21, "structure_is_from": "our own calculations"}], "energy_above_that_mixture_meV_per_atom": 5}, "notes_on_the_results": {"notes": ["The crystal lies 15 meV per atom above another structure of this formula, one from Alexandria in space group C2/m. That structure has a formation energy of −0.195 eV per atom and 16.4 Å³ per atom, and is listed with 6 atoms in its primitive cell. On its own mesh of k-points, that structure's gap is zero in r²SCAN.", "No lower state came from starting with parallel spins."]}, "run_times": {"relaxation_and_ground_state": ["The learned potential PET-MAD, first guess at the structure, which DFT may not use (6 atoms): 12 s on 4 vCPUs (AMD EPYC).", "r²SCAN single point, 5 runs (6 atoms): from 9 s (336 k-points, light settings) to 36 s (864 k-points) on 4 vCPUs (Intel Xeon), summing to 94 s.", "r²SCAN relaxation (6 atoms, 400 k-points, 6 steps): 22 s on 4 vCPUs (Intel Xeon).", "r²SCAN single point with band energies (6 atoms, 480 k-points, bands at 358 k-points): 15 s on 16 vCPUs (Intel Xeon).", "r²SCAN single point with density of states (6 atoms, 192 k-points, 1,536-point k-mesh for the density of states): 29 s on 4 vCPUs (Intel Xeon).", "r²SCAN+SOC single point with density of states (6 atoms, 192 k-points, 1,536-point k-mesh for the density of states): 31 s on 16 vCPUs (Intel Xeon).", "Together these used 23 vCPU-minutes."]}}